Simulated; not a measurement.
{"material": "amorphous SiO₂/largely crystalline HfO₂ with an oxide layer of 75% Sr and 25% Ho", "family": "dipole layers between amorphous silica and largely crystalline hafnia", "design": {"dopant": "Sr", "codopant": "Ho", "share": 25}, "added_cations_1e14_per_cm2": {"Ho": 1.81, "Sr": 5.44}, "method": "Learned potentials made this structure. NEP89 quenched the two films, and PET-MAD relaxed them, and then, with every mass set to 25 u, melted the middle of the stack at 5000 K, held it at 3200 K for 4.5 ps, cooled it to 1400 K in 9 ps and then to 100 K, and relaxed it. r²SCAN in our DFT code at 500 eV (PAW, Γ point, dipole correction) then relaxed it for up to 12 steps, towards 0.12 eV/Å. Atoms tagged 0 stayed where the potentials put them, and those tagged 2 moved as one body. The undoped stacks' and crystalline oxides' values were calculated beforehand in our DFT code, with the same PAW files. A threshold shift is the vacuum step of a blank, which is the same stack with a layer of HfO₂, less this stack's. The learned potential is poor for open 4f shells, so it melted Y in place of Ho, and only the DFT relaxation tells the two apart. There Ho is trivalent, with its 4f electrons held in the core, so their levels are left out of the gap.", "check_against_measurements": "This method missed its check: for six elements, differences between mean shifts were 0.32 V off, where 0.25 was allowed and predicting no change gives 0.44. That supports a large change's direction, and not its size. The other quantities are unchecked. No measured shift was compared for Ho. Measured with Sr alone, in other stacks: the most negative of five caps of unknown dose (Kirsch et al., Applied Physics Letters, 2008), whose shifts were 0.25 to 0.6 V in size (Sivasubramani et al., VLSI Symposium 2007).", "limits": "There is no silicon channel, gate metal or fixed charge, and the layer was put at the interface by hand. The potentials have no explicit long-range electrostatics. PET-MAD's energies favour large dipoles more than r²SCAN's do, so it probably exaggerates differences between layers. The slab's free faces can set its gap. The melt's height is fixed by an assumed volume for each oxide, which the added thickness mostly repeats.", "note": "This is one small glass. Its step scatters from glass to glass by 0.6 to 1.2 V, depending on the layer, so only the mean of many is a prediction. A state's shares are as our DFT code divides it among the atoms, and another division would give other shares.", "caution": "Some of these results are doubtful; see the notes after them.", "zero_of_the_shifts": "The blank only adds HfO₂ to HfO₂, which should shift nothing, yet its vacuum step lies 0.26 ± 0.05 V from that of the stack with no layer, for an unknown cause. So the zero of these shifts is unsure by about that much, and those from the blank were mostly more negative than the measured ones.", "threshold_shift_of_all_cells_V": {"mean": -0.954, "standard_error": 0.081, "cells": 128, "mean_from_the_stack_with_no_layer": -0.689}, "r2SCAN": {"vacuum_step_hafnia_less_silica_eV": -0.972, "slab_gap_eV": 4.452, "highest_filled_state_shares": {"Si": 0.0, "O": 0.96, "Hf": 0.04, "Ho": 0.0, "Sr": 0.0}, "lowest_empty_state_shares": {"Si": 0.03, "O": 0.54, "Hf": 0.31, "Ho": 0.01, "Sr": 0.12}, "threshold_shift_V": -0.722, "largest_force_left_eV_per_angstrom": 0.116, "dopants": {"Ho": {"effective_coordination_number": 6.02, "oxygen_bond_angstrom": 2.284, "share_of_its_oxygens_on_Si": 0.54, "share_of_its_oxygens_on_Hf": 0.77}, "Sr": {"effective_coordination_number": 4.83, "oxygen_bond_angstrom": 2.498, "share_of_its_oxygens_on_Si": 0.74, "share_of_its_oxygens_on_Hf": 0.41}}, "Si_O_Si_bridges": 39, "oxygens_on_one_Si": 18, "O_O_bonds": 0}, "structure_from_the_learned_potentials": {"cell_angstrom": [10.5, 10.5, 29.0], "elements": "Si O O O O O Si O O O O O Si Si O Si O O O Si O O O Si O Si Si Si O O Si Si O Si Si Si O O O Si Si O Si O O Si O O O O O Si O Si O O O O Si O Si O Si O O O O O O O O O O O O O O O Hf Hf O O O O O Hf Hf Hf Hf O O O O O O O Hf O Hf Hf O Hf O Hf Hf O O O O O Hf O O O O O O Hf O O O Hf O O Hf Hf O Hf O O Hf O Hf Hf O Hf O O O O O O Hf Hf O O Ho Sr Ho Sr O O Sr Sr Sr O O O O Sr O", "tags": "11011111001111111000010010000111011000100000100000101010101000101110011111122212122121211121221121222221222111211212211212111112221221221112221111111111111111111", "positions_angstrom": [[9.938, 1.828, 11.95], [1.869, 5.636, 10.484], [5.498, 1.942, 7.786], [5.135, 6.749, 15.562], [10.435, 3.177, 12.666], [3.519, 7.758, 10.148], [2.502, 6.788, 9.468], [3.954, 0.965, 12.48], [8.62, 5.064, 6.686], [3.021, 6.167, 7.992], [4.603, 9.742, 14.489], [8.116, 3.904, 11.011], [6.672, 9.204, 10.814], [7.336, 3.043, 12.163], [2.065, 5.449, 16.254], [6.784, 6.904, 15.514], [8.178, 9.262, 11.212], [2.45, 4.68, 5.783], [6.457, 4.384, 8.015], [3.416, 8.642, 6.247], [3.221, 0.674, 7.426], [8.382, 5.833, 9.2], [1.993, 8.897, 7.043], [6.089, 3.212, 6.964], [7.44, 5.541, 16.129], [8.752, 9.887, 7.308], [2.376, 6.126, 6.477], [6.188, 8.374, 7.798], [5.011, 3.895, 5.96], [3.926, 1.663, 9.941], [1.247, 6.933, 16.098], [4.947, 1.36, 11.206], [9.232, 0.253, 6.009], [8.434, 5.475, 10.781], [1.06, 6.168, 11.822], [0.744, 7.982, 7.57], [3.233, 3.182, 7.779], [9.786, 8.64, 7.481], [1.059, 7.64, 9.109], [7.53, 5.58, 7.802], [8.826, 3.444, 6.587], [0.48, 1.343, 7.626], [0.002, 1.269, 6.066], [3.533, 9.895, 5.217], [9.867, 5.857, 11.561], [3.462, 3.5, 6.179], [7.404, 2.807, 6.116], [4.726, 8.61, 7.18], [8.807, 0.345, 8.627], [3.287, 2.171, 5.272], [6.305, 7.14, 18.089], [3.953, 1.818, 8.328], [0.229, 0.541, 12.452], [2.821, 0.724, 5.82], [3.004, 1.388, 14.939], [9.991, 2.781, 5.66], [8.28, 1.688, 12.296], [9.069, 2.975, 8.129], [6.204, 6.9, 12.586], [6.768, 6.92, 7.38], [9.789, 1.638, 8.686], [0.836, 6.633, 6.639], [4.292, 0.81, 14.198], [7.237, 9.408, 7.134], [5.847, 2.641, 11.584], [10.177, 1.782, 10.248], [5.675, 1.593, 14.386], [3.229, 7.18, 5.566], [1.272, 0.677, 5.306], [7.155, 6.208, 11.48], [4.689, 6.414, 12.928], [6.295, 8.532, 9.388], [0.775, 2.02, 19.264], [8.865, 5.399, 20.113], [6.229, 10.317, 17.814], [10.02, 5.347, 23.734], [1.963, 5.353, 23.773], [7.531, 3.605, 21.965], [2.246, 8.85, 18.619], [0.815, 0.097, 23.354], [3.654, 7.236, 18.142], [10.057, 3.596, 21.777], [1.964, 8.846, 23.773], [1.107, 7.296, 17.759], [4.765, 5.359, 23.715], [10.264, 0.158, 19.558], [3.395, 8.852, 22.239], [10.113, 3.528, 19.7], [2.551, 5.458, 18.313], [3.632, 8.868, 20.156], [4.766, 1.858, 23.717], [0.862, 8.737, 20.028], [10.057, 7.099, 21.777], [4.806, 7.104, 21.757], [1.019, 10.271, 18.001], [8.874, 1.839, 20.111], [8.648, 5.354, 22.261], [8.816, 7.084, 18.151], [8.648, 1.855, 22.261], [0.815, 7.099, 23.356], [7.533, 7.106, 21.966], [6.056, 0.107, 23.349], [4.765, 8.856, 23.713], [3.484, 5.898, 14.513], [0.817, 3.598, 23.356], [2.277, 0.099, 21.955], [4.805, 3.602, 21.76], [3.7, 10.158, 17.927], [2.529, 7.74, 15.427], [3.617, 5.438, 20.093], [6.058, 3.606, 23.348], [6.128, 5.278, 19.8], [6.174, 8.872, 19.92], [7.205, 5.356, 23.778], [3.728, 1.786, 20.054], [2.28, 3.602, 21.958], [10.02, 8.855, 23.733], [7.575, 8.83, 18.408], [7.176, 6.891, 13.91], [1.967, 1.848, 23.773], [6.172, 1.802, 19.551], [6.058, 7.106, 23.346], [4.117, 4.127, 14.715], [5.892, 8.408, 12.04], [5.055, 7.095, 19.7], [7.541, 5.354, 18.331], [8.844, 3.636, 18.143], [3.396, 1.851, 22.241], [7.208, 1.858, 23.783], [7.529, 0.108, 21.967], [4.938, 3.493, 19.546], [7.205, 8.858, 23.779], [3.396, 5.354, 22.241], [4.978, 0.097, 19.568], [2.277, 7.102, 21.954], [8.647, 8.857, 22.26], [8.874, 8.817, 20.067], [0.841, 5.215, 19.334], [3.519, 3.755, 18.088], [4.804, 0.105, 21.76], [10.025, 1.848, 23.73], [10.056, 0.095, 21.774], [10.152, 7.075, 19.616], [7.654, 1.853, 18.118], [1.758, 5.434, 13.15], [5.857, 0.12, 10.826], [6.159, 3.475, 15.462], [3.397, 8.705, 12.294], [4.773, 8.798, 16.454], [7.614, 0.16, 14.544], [7.28, 3.846, 13.55], [1.181, 7.742, 12.028], [2.38, 1.673, 17.398], [9.403, 5.11, 14.089], [2.238, 2.895, 13.151], [7.645, 1.934, 16.155], [10.383, 6.82, 15.355], [7.098, 8.434, 16.03], [6.261, 3.659, 17.817], [10.39, 9.329, 10.796], [8.791, 0.087, 18.156]]}, "structure_after_r2SCAN": {"cell_angstrom": [10.5, 10.5, 29.0], "elements": "Si O O O O O Si O O O O O Si Si O Si O O O Si O O O Si O Si Si Si O O Si Si O Si Si Si O O O Si Si O Si O O Si O O O O O Si O Si O O O O Si O Si O Si O O O O O O O O O O O O O O O Hf Hf O O O O O Hf Hf Hf Hf O O O O O O O Hf O Hf Hf O Hf O Hf Hf O O O O O Hf O O O O O O Hf O O O Hf O O Hf Hf O Hf O O Hf O Hf Hf O Hf O O O O O O Hf Hf O O Ho Sr Ho Sr O O Sr Sr Sr O O O O Sr O", "tags": "11011111001111111000010010000111011000100000100000101010101000101110011111122212122121211121221121222221222111211212211212111112221221221112221111111111111111111", "positions_angstrom": [[9.836, 1.662, 11.885], [1.741, 5.522, 10.342], [5.498, 1.942, 7.786], [4.984, 6.39, 15.286], [10.284, 2.966, 12.698], [3.46, 7.658, 10.174], [2.447, 6.721, 9.454], [3.786, 0.725, 12.327], [8.62, 5.064, 6.686], [3.021, 6.167, 7.992], [4.469, 9.46, 14.281], [7.993, 3.739, 10.823], [6.559, 9.079, 10.858], [7.236, 2.86, 11.972], [1.829, 5.131, 15.826], [6.623, 6.541, 15.259], [8.012, 9.19, 11.445], [2.45, 4.68, 5.783], [6.457, 4.384, 8.015], [3.416, 8.642, 6.247], [3.221, 0.674, 7.426], [8.439, 5.801, 9.147], [1.993, 8.897, 7.043], [6.089, 3.212, 6.964], [7.291, 5.164, 15.824], [8.752, 9.887, 7.308], [2.376, 6.126, 6.477], [6.188, 8.374, 7.798], [5.011, 3.895, 5.96], [3.826, 1.58, 9.905], [1.099, 6.665, 15.701], [4.83, 1.203, 11.14], [9.232, 0.253, 6.009], [8.35, 5.308, 10.68], [0.928, 5.961, 11.709], [0.744, 7.982, 7.57], [3.233, 3.182, 7.779], [9.786, 8.64, 7.481], [1.038, 7.628, 9.102], [7.53, 5.58, 7.802], [8.826, 3.444, 6.587], [0.48, 1.343, 7.626], [0.002, 1.269, 6.066], [3.533, 9.895, 5.217], [9.755, 5.62, 11.504], [3.462, 3.5, 6.179], [7.404, 2.807, 6.116], [4.726, 8.61, 7.18], [8.807, 0.345, 8.627], [3.287, 2.171, 5.272], [6.096, 6.705, 17.734], [3.953, 1.818, 8.328], [0.126, 0.362, 12.36], [2.821, 0.724, 5.82], [2.919, 1.106, 14.765], [9.991, 2.781, 5.66], [8.175, 1.508, 12.081], [9.069, 2.975, 8.129], [6.041, 6.656, 12.37], [6.768, 6.92, 7.38], [9.789, 1.638, 8.686], [0.836, 6.633, 6.639], [4.192, 0.531, 14.007], [7.237, 9.408, 7.134], [5.725, 2.495, 11.462], [10.203, 1.774, 10.232], [5.601, 1.269, 14.076], [3.229, 7.18, 5.566], [1.272, 0.677, 5.306], [7.016, 6.051, 11.239], [4.551, 6.1, 12.652], [6.351, 8.45, 9.386], [0.53, 1.596, 18.923], [8.621, 4.987, 19.721], [5.98, 9.915, 17.432], [9.751, 4.928, 23.325], [1.694, 4.934, 23.364], [7.262, 3.186, 21.556], [2.006, 8.457, 18.232], [0.546, -0.322, 22.944], [3.438, 6.838, 17.745], [9.788, 3.178, 21.367], [1.695, 8.428, 23.364], [0.9, 6.913, 17.37], [4.496, 4.94, 23.306], [10.011, -0.263, 19.166], [3.126, 8.433, 21.829], [9.89, 3.122, 19.307], [2.315, 5.075, 17.91], [3.384, 8.457, 19.759], [4.497, 1.439, 23.307], [0.624, 8.331, 19.642], [9.788, 6.68, 21.368], [4.537, 6.685, 21.347], [0.769, 9.87, 17.618], [8.614, 1.432, 19.695], [8.379, 4.936, 21.852], [8.608, 6.672, 17.765], [8.379, 1.436, 21.851], [0.546, 6.681, 22.946], [7.264, 6.688, 21.556], [5.787, -0.312, 22.939], [4.496, 8.437, 23.303], [3.375, 5.543, 14.235], [0.548, 3.18, 22.946], [2.008, -0.32, 21.546], [4.536, 3.183, 21.351], [3.459, 9.759, 17.554], [2.432, 7.455, 15.114], [3.348, 5.034, 19.683], [5.789, 3.187, 22.939], [5.87, 4.858, 19.447], [5.924, 8.466, 19.515], [6.936, 4.938, 23.369], [3.461, 1.382, 19.627], [2.011, 3.183, 21.549], [9.751, 8.436, 23.323], [7.349, 8.427, 18.016], [7.03, 6.586, 13.672], [1.698, 1.429, 23.364], [5.91, 1.401, 19.156], [5.789, 6.688, 22.936], [4.003, 3.772, 14.401], [5.716, 8.208, 11.964], [4.812, 6.686, 19.309], [7.315, 4.942, 18.007], [8.626, 3.243, 17.757], [3.128, 1.432, 21.832], [6.939, 1.439, 23.374], [7.26, -0.311, 21.557], [4.682, 3.092, 19.144], [6.936, 8.439, 23.37], [3.127, 4.935, 21.831], [4.736, -0.306, 19.181], [2.008, 6.683, 21.544], [8.378, 8.438, 21.85], [8.635, 8.407, 19.669], [0.592, 4.804, 18.904], [3.289, 3.391, 17.66], [4.535, -0.314, 21.35], [9.756, 1.43, 23.32], [9.787, -0.324, 21.365], [9.923, 6.67, 19.224], [7.435, 1.453, 17.76], [1.68, 5.164, 12.945], [5.763, -0.012, 10.765], [6.036, 3.119, 15.16], [3.186, 8.486, 12.322], [4.592, 8.437, 16.164], [7.544, -0.254, 14.186], [7.182, 3.646, 13.36], [1.011, 7.528, 11.966], [2.159, 1.275, 17.106], [9.275, 4.8, 14.033], [2.102, 2.601, 13.009], [7.507, 1.564, 15.81], [10.243, 6.719, 14.937], [6.938, 8.066, 15.776], [6.046, 3.262, 17.453], [10.202, 9.109, 10.792], [8.552, -0.33, 17.758]]}, "notes_on_the_results": {"known_limit": "Where our DFT code holds a lanthanide's 4f shell in the core, it uses pslibrary's PAW files with an added f projector. That projector was set by agreement with VASP, so a repeat in VASP isn't wholly independent. "}, "run_times": ["melt and quench of 2 cells with the learned potential PET-MAD, 64 runs (161 atoms): 2,515 to 6,656 s each on 4 vCPUs (AMD EPYC, Intel Xeon).", "r²SCAN relaxation in our DFT code, 128 runs (161 atoms): 128 to 1,848 s each on 16 vCPUs (AMD EPYC, Intel Xeon).", "HSE06 single point in our DFT code, 4 runs (161 atoms): 502 to 836 s each on 16 vCPUs (AMD EPYC, Intel Xeon)."]}